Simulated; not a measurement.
{"formula": "Ca2BiPtO6", "space_group": "P2_1/c", "property": "plasma frequency and Fermi velocity", "method": {"name": "r²SCAN", "program": "The DFT code and BoltzTraP2 26.3.1", "known_error": "In our tests on 28 metals, its plasma frequencies missed the measured ones by 13% in the median and were mostly too high, most of all in the magnets Fe and FeSn, at 1.7 and 2.6 times the measured."}, "notes": ["BoltzTraP2 interpolated the bands from 588 irreducible k-points. The sums over the Fermi surface are at 300 K, without spin–orbit coupling. The plasma frequency is Drude's, unscreened. All electrons are taken to have one mean free path λ, which isn't calculated. Correlations that make electrons heavier are left out.", "These are the figures of the magnetic order that is given, and can change much with that order.", "The remaining notes are on the crystal's structure and ground state.", "Without a U, r²SCAN can turn an insulating oxide or halide with moments into a metal.", "r²SCAN can give a metal moments that are too large, or that the real one lacks, and can choose the wrong order."], "caution": "Some of these results are doubtful; see the notes after them.", "values": {"plasma_frequency_eV": 0.45, "rms_fermi_velocity_1e5_m_per_s": 1.38, "resistivity_times_mean_free_path_1e-16_ohm_m2": 361, "lowest_plasma_frequency_eV": 0.37, "highest_plasma_frequency_eV": 0.5, "resistivity_times_mean_free_path_along_best_axis_1e-16_ohm_m2": 293, "resistivity_times_mean_free_path_along_worst_axis_1e-16_ohm_m2": 492, "spin_polarisation_of_current_percent": -7}, "structure": {"cell": {"a": 5.582, "b": 5.834, "c": 9.668, "beta": 124.1}, "sites": [["Ca", "4e", 0.2736, 0.0641, 0.7519], ["Bi", "2a", 0, 0, 0], ["Pt", "2d", 0.5, 0, 0.5], ["O", "4e", 0.1436, 0.0527, 0.2665], ["O", "4e", 0.2713, 0.6882, 0.0634], ["O", "4e", 0.3876, 0.2106, 0.0657]], "relaxed_in": "r²SCAN", "starting_structure": "a calculated one from the Alexandria database"}, "ground_state": {"method": "r²SCAN", "program": "dft", "energy_above_hull_meV_per_atom": 61, "magnetic_order": "ferromagnetic", "kind_of_order_is_decided_in_this_method": false}, "notes_on_the_results": {"notes": ["The plasma frequency is 0.50 eV at 9° from a, 0.46 along b and 0.37 at 9° from the normal to the ab plane, with a root mean square of 0.45.", "The resistivity times λ is 293 × 10⁻¹⁶ Ω m² at 8° from a, 348 along b and 492 at 8° from the normal to the ab plane, with a harmonic mean of 361.", "The mean plasma frequency is 0.31 eV for the majority spin and 0.33 eV for the minority spin, which add in squares. In these sums the two spins have 0.03 and 0.02 states per eV and atom, with root-mean-square velocities of 1.18 and 1.66 × 10⁵ m/s. With one relaxation time, the current's spin polarisation is 7%, in favour of the minority spin.", "In this method it has few carriers, whose number rests on a slight overlap of the bands, so these figures are only rough.", "The remaining notes are on the crystal's structure and ground state.", "Spin–orbit coupling takes the ground state's density of states at the Fermi level from 0.08 to 0.14 per eV per atom."]}, "run_times": {"this_property": ["r²SCAN single point with band energies, 5 runs (20 atoms, 350 k-points, spin-polarised): from 43 s (bands at 88 k-points) to 76 s (bands at 588 k-points) on 16 vCPUs (AMD EPYC), summing to 5.1 min.", "BoltzTraP2, band interpolation and Boltzmann transport, 3 runs (20 atoms, 6 bands): from 4 s (588 irreducible k-points) to 5 s (226 irreducible k-points) on 4 vCPUs (Intel Xeon), summing to 14 s.", "Together these used 82 vCPU-minutes."]}}